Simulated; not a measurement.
{"formula": "CaYIr2Ge4", "space_group": "Immm", "property": "relaxed structure and formation energy", "method": {"name": "r²SCAN", "program": "dft", "known_error": "On alloys and other crystals with few anions or none in our tests, it missed measured formation enthalpies by 0.05 eV per atom and volumes by 1.5% on average. Its competing phases and elements may have used any of our builds. Put on one zero, their energies agreed within 0.13 meV per atom in nine of ten, but about one magnetic run in fifty ended in another state."}, "notes": ["A learned potential took the relaxation's first steps, and DFT finished it. No distortion of lower symmetry was looked for, except any that an order of spins or orbitals brings, so the crystal may be unstable against one.", "The values with spin–orbit coupling rest on a further run, with no atom moved. All the others leave it out.", "The hull is built from a list of measured and predicted phases of these elements, in the same method. Most of those were relaxed by a learned potential and then loosely by DFT, which in a few left the potential's cell as it was.", "In our tests the cohesive energies of 22 transition metals missed by 0.4 eV per atom on average, and a compound carries its elements' errors in proportion.", "The states at the Fermi level are averaged over about 0.1 eV.", "A label such as Ge1 counts that element's sites, in the structure's order.", "The formation energy is relative to fcc Ca, hcp Y (ferromagnetic in r²SCAN, unlike the real metal; the moments lower that metal by about 40 meV per Y atom), fcc Ir and diamond Ge.", "Our list of phases has no other structure of this formula, so none was compared."], "values": {"formation_energy_eV_per_atom": -0.744, "energy_above_hull_meV_per_atom": 28, "cohesive_energy_eV_per_atom": 5.24, "band_gap_eV": 0.0, "states_at_fermi_level_per_eV_per_atom": 0.31, "unenhanced_sommerfeld_coefficient_mJ_per_K2_per_mol_of_atoms": 0.73, "density_g_per_cm3": 8.81, "volume_Å3_per_atom": 18.95, "magnetic_order": "none", "formation_energy_with_spin_orbit_eV_per_atom": -0.739, "band_gap_with_spin_orbit_eV": 0.0, "states_at_fermi_level_with_spin_orbit_per_eV_per_atom": 0.31, "dimensions_of_bonding": 3, "is_polar": false, "nearest_neighbours_Å": {"Ir–Ge": 2.45, "Ge–Ge": 2.46, "Ca–Ge": 2.93, "Y–Ir": 3.13}, "neighbours": {"Ca": "9 Ge at 2.93 to 3.43 Å and 6 Ir (4 at 3.25 and 2 at 3.27 Å)", "Y": "4 Ir at 3.13 Å and 10 Ge (4 at 3.30, 2 at 3.32 and 4 at 3.36 Å)", "Ir": "5 Ge at 2.45 to 2.63 Å, 2 Y at 3.13 Å and 3 Ca (2 at 3.25 and 1 at 3.27 Å)", "Ge1": "2 Ir at 2.45 Å, 1 Ge at 2.49 Å, 4 Y at 3.36 Å and 1 Ca at 3.43 Å [4 more Ge at 3.19 Å]", "Ge2": "1 Ge at 2.46 Å, 2 Ir at 2.47 Å, 2 Ca at 2.96 Å and 4 Y at 3.30 Å", "Ge3": "3 Ir (2 at 2.48 and 1 at 2.63 Å), 1 Ge at 2.71 Å, 3 Ca (2 at 2.93 and 1 at 3.10 Å) and 1 Y at 3.32 Å [4 more Ge at 3.18 to 3.19 Å]"}, "shortest_distances_of_other_pairs_Å": {"Ca–Y": 3.94}, "lowest_mixture_of_other_formulas": [{"formula": "YIrGe2", "space_group": "Immm", "share_of_atoms": 0.5, "formation_energy_eV_per_atom": -0.875, "structure_is_from": "the Materials Project"}, {"formula": "CaIr2Ge2", "space_group": "I4/mmm", "share_of_atoms": 0.312, "formation_energy_eV_per_atom": -0.736, "structure_is_from": "the Materials Project"}, {"formula": "CaGe2", "space_group": "R-3m", "share_of_atoms": 0.188, "formation_energy_eV_per_atom": -0.56, "structure_is_from": "the Materials Project"}], "energy_above_that_mixture_meV_per_atom": 28}, "structure": {"cell": {"a": 4.278, "b": 8.913, "c": 15.903}, "sites": [["Ca", "4i", 0, 0, 0.2059], ["Y", "4g", 0, 0.2452, 0], ["Ir", "8l", 0, 0.2496, 0.3565], ["Ge", "4i", 0, 0, 0.4216], ["Ge", "4j", 0.5, 0, 0.0775], ["Ge", "8l", 0, 0.3482, 0.2009]], "relaxed_in": "r²SCAN", "before_relaxation": {"source": "a calculated one from the Open Quantum Materials Database", "space_group": "Immm", "cell": {"a": 4.303, "b": 8.997, "c": 15.977}, "sites": [["Ca", "4i", 0, 0, 0.206], ["Y", "4g", 0, 0.243, 0], ["Ir", "8l", 0, 0.2503, 0.3566], ["Ge", "4i", 0, 0, 0.4209], ["Ge", "4j", 0.5, 0, 0.0778], ["Ge", "8l", 0, 0.3486, 0.2004]]}}, "notes_on_the_results": {"notes": ["No lower state came from starting with parallel spins."]}, "run_times": {"relaxation_and_ground_state": ["The learned potential PET-MAD, first guess at the structure, which DFT may not use (16 atoms): 10 s on 4 vCPUs (AMD EPYC).", "r²SCAN single point, 2 runs (16 atoms): 18 s (120 k-points, light settings) and 22 s (40 k-points, spin-polarised) on 4 vCPUs (AMD EPYC).", "r²SCAN single point, 3 runs (16 atoms): from 10 s to 13 s (both of those: 120 k-points, spin-polarised, light settings) on 16 vCPUs (AMD EPYC), summing to 35 s.", "r²SCAN relaxation, 2 runs (16 atoms, 6 steps): 19 s (135 k-points) and 32 s (288 k-points) on 16 vCPUs (AMD EPYC).", "r²SCAN single point with band energies (16 atoms, 160 k-points, bands at 176 k-points): 33 s on 16 vCPUs (AMD EPYC).", "r²SCAN single point with density of states (16 atoms, 80 k-points, 640-point k-mesh for the density of states): 22 s on 16 vCPUs (AMD EPYC).", "r²SCAN+SOC single point with density of states (16 atoms, 80 k-points, 640-point k-mesh for the density of states): 77 s on 16 vCPUs (AMD EPYC).", "Together these used 61 vCPU-minutes."]}}